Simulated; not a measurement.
{"formula": "NaN3", "space_group": "R-3m", "property": "phonon spectrum", "method": {"name": "harmonic phonons by finite displacements in r²SCAN", "program": "Our DFT code for the forces and phonopy 4.13 for the interpolation, with our own scripts for the force constants and sums", "known_error": "In our tests of r²SCAN, 11 of 136 crystals with a measured structure had an imaginary mode, and in 7 crystals whose lowest mode was at 20i to 73i cm⁻¹, VASP's lay within 9 cm⁻¹ of it."}, "notes": ["The force constants are from frozen waves at 20 distinct wavevectors, on a superlattice that is at least 19 Å across.", "The LO–TO splitting is from Born charges and ε∞ found by perturbation theory in our DFT code with r²SCAN.", "The optical frequencies at Γ are without the shift of the longitudinal modes.", "The zone's boundary is listed only where a wave doubles the cell.", "The dispersion's lines are in the reciprocal axes of the conventional cell, and run from Γ up to the wave that doubles the primitive cell. A point with * is interpolated, which is least sure for the lowest branches, and can make a real mode imaginary. At ζ = 0 the longitudinal modes have their shift for that direction.", "A negative frequency is an imaginary one.", "Wavevectors q are in the reciprocal axes of the conventional cell.", "The remaining notes are on the crystal's structure and ground state.", "r²SCAN makes azides too stable beside N₂. So an azide can seem stable though the real one would release energy by giving off N₂.", "The gap in r²SCAN is typically 20 to 30% too narrow, by our tests."], "caution": "Some of these results are doubtful; see the notes after them.", "structure": {"cell": {"a": 3.61, "c": 15.251}, "sites": [["Na", "3a", 0, 0, 0], ["N", "3b", 0, 0, 0.5], ["N", "6c", 0, 0, 0.4231]], "relaxed_in": "r²SCAN", "starting_structure": "a measured one from the Crystallography Open Database"}, "values": {"has_imaginary_modes": true, "most_imaginary_frequency_cm-1": -38, "most_imaginary_at": "q = (0, 0, 3/2)", "highest_frequency_cm-1": 2275, "optical_frequencies_at_gamma_cm-1": [123, 123, 190, 190, 217, 657, 657, 1393, 2195], "highest_longitudinal_frequency_at_gamma_cm-1": 2274, "frequencies_at_zone_boundary_cm-1": {"q = (0, 0, 3/2)": [-38, -38, 124, 124, 192, 195, 195, 248, 657, 657, 1392, 2273], "q = (0, 1/2, 1)": [89, 92, 136, 158, 196, 206, 215, 231, 660, 667, 1390, 2134], "q = (1/2, 0, 1/2)": [96, 127, 128, 162, 184, 198, 216, 241, 659, 668, 1391, 2124]}, "dispersion_cm-1": {"(ζ, 0, 0)": {"ζ = 0": [0, 0, 0, 123, 123, 190, 217, 260, 657, 662, 1393, 2195], "ζ = 3/8": [84, 90, 132, 153, 188, 196, 217, 240, 659, 667, 1391, 2132], "ζ = 3/4": [61, 102, 126, 150, 169, 197, 208, 235, 658, 664, 1391, 2199], "ζ = 1*": [-33, -33, 124, 124, 146, 194, 194, 271, 658, 658, 1394, 2274], "ζ = 9/8": [14, 59, 126, 127, 154, 194, 203, 254, 658, 660, 1392, 2250], "ζ = 3/2": [89, 92, 136, 158, 196, 206, 215, 231, 660, 667, 1390, 2134]}, "(ζ, ζ, 0)": {"ζ = 0": [0, 0, 0, 123, 123, 190, 217, 260, 657, 662, 1393, 2195], "ζ = 1/6*": [51, 84, 123, 145, 170, 203, 205, 247, 659, 665, 1392, 2147], "ζ = 1/4": [92, 123, 162, 163, 167, 202, 218, 225, 662, 666, 1391, 2121], "ζ = 1/3*": [117, 126, 158, 167, 196, 204, 207, 212, 664, 664, 1391, 2117], "ζ = 1/2": [89, 92, 136, 158, 196, 206, 215, 231, 660, 667, 1390, 2134]}, "(0, 0, ζ)": {"ζ = 0": [0, 0, 0, 123, 123, 190, 190, 306, 657, 657, 1393, 2274], "ζ = 3/8*": [-16, -16, 54, 123, 123, 191, 191, 299, 658, 658, 1394, 2274], "ζ = 3/4*": [-27, -27, 110, 124, 124, 192, 192, 284, 658, 658, 1395, 2275], "ζ = 9/8*": [-35, -35, 124, 124, 163, 194, 194, 264, 658, 658, 1393, 2274], "ζ = 3/2": [-38, -38, 124, 124, 192, 195, 195, 248, 657, 657, 1392, 2273]}}, "density_of_states": {"bin_width_cm-1": 200, "percent_of_modes": [46, 21, 0, 17, 0, 0, 8, 0, 0, 0, 7, 1], "percent_imaginary": 0.3}, "mean_frequency_cm-1": null, "zero_point_energy_meV_per_atom": null, "vibrational_entropy_J_per_K_mol_atoms": null, "isochoric_heat_capacity_J_per_K_mol_atoms": null}, "measured": ["The measured heat capacity is 19.15 J/(K·mol of atoms), at 298 K (quoted by the CRC Handbook of Chemistry and Physics, 2000).", "The measured standard entropy is 24.23 J/(K·mol of atoms), at 298 K (quoted by the CRC Handbook of Chemistry and Physics, 2000).", "A measured heat capacity is at constant pressure, and so tends to lie above one at constant volume. It also includes any share of the spins and of the conduction electrons.", "A measured entropy includes any share of the spins and of the conduction electrons, and what expansion adds, which a value at a fixed volume leaves out."], "ground_state": {"method": "r²SCAN", "program": "our DFT code", "energy_above_hull_meV_per_atom": 0, "magnetic_order": "none"}, "notes_on_the_results": {"notes": ["There are imaginary modes at 1 of the 20 wavevectors that were calculated. The lowest calculated mode is 38i cm⁻¹ at q = (0, 0, 3/2). It has 64% of its kinetic energy on N and 36% on Na, and moves the atoms mostly perpendicular to c. N moves furthest. So the crystal would distort at 0 K, unless zero-point motion prevents it. Heat can make such a structure stable, which harmonic phonons can't show.", "The sums over the modes don't count as values, since they need every mode to be real. With every imaginary mode, which is 0.3% of all, taken as a real one of the same size, the sums over the zone give a mean frequency of 513 cm⁻¹, a zero-point energy of 95.5 meV per atom, and at 298 K an entropy of 23.4 and a heat capacity of 17.8 J/(K·mol of atoms). The lowest gap in the spectrum runs from 306 to 657 cm⁻¹."]}, "run_times": {"this_property": ["Our DFT code, r²SCAN single point, 34 runs: from 4 s (4 atoms, 256 k-points) to 17 s (16 atoms, 64 k-points) on 4 vCPUs (AMD EPYC), summing to 6.6 min.", "Our DFT code, r²SCAN single point, 54 runs (32 atoms, 32 k-points): 9 to 16 s each on 16 vCPUs, summing to 11 min.", "Our DFT code, r²SCAN DFPT permittivity and Born charges with their ground state (4 atoms, 196 k-points, further k-points of its own for the field's response): 5 s on 4 vCPUs (AMD EPYC).", "phonopy, phonon spectrum and thermal properties from given force constants (4 atoms): 3 s on 4 vCPUs (AMD EPYC).", "phonopy, phonon density of states from given force constants (4 atoms): 4 s on 4 vCPUs (AMD EPYC).", "phonopy, phonon dispersion from given force constants (4 atoms): 2 s on 4 vCPUs (AMD EPYC).", "Together these used 3.3 vCPU-hours."]}}